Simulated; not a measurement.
{"formula": "ZnRhF6", "space_group": "P-31c", "property": "Bader charges", "method": {"name": "r²SCAN, with Bader's analysis of the density", "program": "our DFT code", "known_error": "In our tests on over 100 crystals, our DFT code's and VASP's mean charges of an element differed by 0.01 e in the median, and by about 0.3 e at most, in perchlorates, where our DFT code's match a calculation with all the electrons."}, "notes": ["A Bader charge is not an oxidation state: in a salt it's usually smaller, and in an alloy it also counts how the atoms share the space.", "Our own script averages the atoms' charges, and gives any maximum of the density on a bond between two like atoms of a non-metal or metalloid to those atoms.", "The remaining notes are on the crystal's structure and ground state.", "r²SCAN can choose the wrong magnetic order, or give one to a crystal that really has none."], "caution": "The crystal's structure or ground state is in some doubt; see the notes after the results.", "structure": {"cell": {"a": 4.905, "c": 9.239}, "sites": [["Zn", "2c", "1/3", "2/3", 0.25], ["Rh", "2b", 0, 0, 0], ["F", "12i", 0.0113, 0.3227, 0.1218]], "relaxed_in": "r²SCAN", "starting_structure": "a calculated one from the Alexandria database"}, "values": {"mean_charges_e": {"Zn": 1.58, "Rh": 2.05, "F": -0.6}, "mean_basin_volumes_Å3": {"Zn": 8.5, "Rh": 10.4, "F": 12.9}}, "ground_state": {"method": "r²SCAN", "program": "our DFT code", "energy_above_hull_meV_per_atom": 6, "magnetic_order": "antiferromagnetic"}, "notes_on_the_results": {"notes": ["The remaining notes are on the crystal's structure and ground state.", "The crystal lies 6 meV per atom above another structure of this formula, one from the Materials Project in space group R-3.", "Without a U, the gap in r²SCAN of a compound with moments on an open d shell can be several times too narrow.", "The ground state leaves out spin–orbit coupling, which is strong on Rh, and can change or remove the moments, and with them the order and any gap."]}, "run_times": {"this_property": ["Our DFT code, r²SCAN single point with Bader charges (16 atoms, 256 k-points, spin-polarised): 19 s on 16 vCPUs (AMD EPYC)."]}}